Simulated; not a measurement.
{"formula": "HfZrNi", "space_group": "Ima2", "property": "relaxed structure and formation energy", "method": {"name": "r²SCAN", "program": "dft", "known_error": "On alloys and other crystals with few anions or none in our tests, it missed measured formation enthalpies by 0.05 eV per atom and volumes by 1.5% on average. Its competing phases and elements may have used any of our builds. Put on one zero, their energies agreed within 0.13 meV per atom in nine of ten, but about one magnetic run in fifty ended in another state."}, "notes": ["A learned potential took the relaxation's first steps, and DFT finished it. No distortion of lower symmetry was looked for, except any that an order of spins or orbitals brings, so the crystal may be unstable against one.", "The values with spin–orbit coupling rest on a further run, with no atom moved. All the others leave it out.", "The hull is built from a list of measured and predicted phases of these elements, in the same method. Most of those were relaxed by a learned potential and then loosely by DFT, which in a few left the potential's cell as it was.", "In our tests the cohesive energies of 22 transition metals missed by 0.4 eV per atom on average, and a compound carries its elements' errors in proportion.", "The states at the Fermi level are averaged over about 0.1 eV.", "The formation energy is relative to hcp Hf, ω-Zr (lower in r²SCAN than its usual form) and ferromagnetic fcc Ni."], "values": {"formation_energy_eV_per_atom": -0.308, "energy_above_hull_meV_per_atom": 26, "cohesive_energy_eV_per_atom": 5.88, "band_gap_eV": 0.0, "states_at_fermi_level_per_eV_per_atom": 0.86, "unenhanced_sommerfeld_coefficient_mJ_per_K2_per_mol_of_atoms": 2.02, "density_g_per_cm3": 10.09, "volume_Å3_per_atom": 18.02, "magnetic_order": "none", "formation_energy_with_spin_orbit_eV_per_atom": -0.313, "band_gap_with_spin_orbit_eV": 0.0, "states_at_fermi_level_with_spin_orbit_per_eV_per_atom": 0.82, "dimensions_of_bonding": 3, "is_polar": true, "nearest_neighbours_Å": {"Ni–Ni": 2.62, "Hf–Ni": 2.72, "Zr–Ni": 2.74}, "neighbours": {"Hf": "4 Ni (2 at 2.72 and 2 at 2.75 Å), 7 Zr at 2.99 to 3.41 Å and 4 Hf (2 at 3.37 and 2 at 3.38 Å)", "Zr": "4 Ni at 2.74 Å, 7 Hf at 2.99 to 3.41 Å and 4 Zr (2 at 3.36 and 2 at 3.39 Å)", "Ni": "2 Ni at 2.62 Å, 4 Hf (2 at 2.72 and 2 at 2.75 Å) and 4 Zr at 2.74 Å"}, "lowest_mixture_of_other_formulas": [{"formula": "HfNi", "space_group": "Cmcm", "share_of_atoms": 0.5, "formation_energy_eV_per_atom": -0.5, "structure_is_from": "the Materials Project"}, {"formula": "HfZr2", "space_group": "P6/mmm", "share_of_atoms": 0.25, "formation_energy_eV_per_atom": -0.03, "structure_is_from": "OQMD"}, {"formula": "Zr2Ni", "space_group": "I4/mcm", "share_of_atoms": 0.25, "formation_energy_eV_per_atom": -0.305, "structure_is_from": "the Materials Project"}], "energy_above_that_mixture_meV_per_atom": 26}, "structure": {"cell": {"a": 5.237, "b": 6.451, "c": 6.4}, "sites": [["Hf", "4b", 0.25, 0.1649, 0], ["Zr", "4b", 0.25, 0.6638, 0.1706], ["Ni", "4a", 0, 0, 0.3325]], "relaxed_in": "r²SCAN", "before_relaxation": {"source": "a calculated one from the Alexandria database", "space_group": "Ima2", "cell": {"a": 5.225, "b": 6.495, "c": 6.453}, "sites": [["Hf", "4b", 0.25, 0.1646, 0], ["Zr", "4b", 0.25, 0.6619, 0.1733], ["Ni", "4a", 0, 0, 0.3327]]}}, "notes_on_the_results": {"notes": ["Another structure of this formula, one from Alexandria in space group Fmmm, lies 7 meV per atom below the crystal. That structure has a formation energy of −0.315 eV per atom and 18.0 Å³ per atom, and is listed with 6 atoms in its primitive cell. On its own mesh of k-points, that structure's gap is zero in r²SCAN.", "No lower state came from starting with parallel or opposed spins."]}, "run_times": {"relaxation_and_ground_state": ["The learned potential PET-OMat, first guess at the structure, which DFT may not use (6 atoms): 8 s on 4 vCPUs (AMD EPYC).", "r²SCAN single point, 13 runs: from 12 s (6 atoms, 320 k-points, light settings) to 53 s (12 atoms, 160 k-points, spin-polarised, light settings) on 4 vCPUs, summing to 5.7 min.", "r²SCAN single point, 4 runs (spin-polarised, light settings): from 18 s to 26 s (both of those: 6 atoms, 320 k-points) on 16 vCPUs, summing to 84 s.", "r²SCAN relaxation (6 atoms, 320 k-points, 7 steps): 28 s on 4 vCPUs (Intel Xeon).", "r²SCAN single point with band energies (6 atoms, 384 k-points, bands at 317 k-points): 10 s on 16 vCPUs (AMD EPYC).", "r²SCAN single point with density of states (6 atoms, 192 k-points, 1,536-point k-mesh for the density of states): 23 s on 4 vCPUs (Intel Xeon).", "r²SCAN+SOC single point with density of states (6 atoms, 192 k-points, 1,536-point k-mesh for the density of states): 36 s on 16 vCPUs (Intel Xeon).", "Together these used 61 vCPU-minutes."]}}